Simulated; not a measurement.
{"formula": "CrAmTeO6", "space_group": "P-31c", "property": "refractive index and optical absorption", "method": {"name": "r²SCAN+U by independent particles, moved to HSE06's gap, without excitons, local fields, phonons or spin–orbit coupling", "program": "dft", "known_error": "We have no test on magnets, and in our tests on 54 other crystals with direct gaps over 1.2 eV, it missed the refractive index measured below the gap by 3% on average."}, "notes": ["Spin–orbit coupling, which is left out, splits a partly filled f shell, and may change the gap and this spectrum markedly.", "The onsets share the error of HSE06's gap. We have no test on such magnets, and in our tests on four magnetic dioxides of actinides HSE06 missed the measured gap by 0.3 eV on average.", "The remaining notes are on the crystal's structure and ground state.", "Nearly all the compounds of Am from which the hull is built are copies of like elements' compounds, so a missing competing phase is likelier than usual.", "A partly filled 5f shell has several states in r²SCAN, and a calculation can end in one that is up to 0.1 eV per atom above the lowest, with another gap and another ranking of the magnetic orders. In our tests against measurement, r²SCAN bound trivalent americium too weakly, by about 0.8 eV for each Am atom, and tetravalent by 0.4. So it can make americium divalent where it really isn't.", "The ground state's moments on americium are the spins alone, without the orbital moments that spin–orbit coupling brings. In trivalent americium, the usual kind, the orbital moment cancels the spin, so americium may really have no moment.", "r²SCAN puts the filled 5f levels of americium too high and the empty ones too low, so the real gap may be much wider than r²SCAN's, as it was by 1.5 to 2 eV in our tests of three dioxides.", "With spin–orbit coupling a gap in r²SCAN+U is usually too narrow, so it needn't be nearer the real one than the gap without.", "r²SCAN+U can choose the wrong magnetic order, or give one to a crystal that really has none."], "caution": "Some of these results are doubtful; see the notes after them.", "values": {"refractive_index_at_long_wavelengths": 1.94, "electronic_permittivity": 3.78, "refractive_index_at_589_nm": 1.98, "refractive_index_at_589_nm_by_polarisation": {"across c": 1.99, "along c": 1.96}, "birefringence_at_long_wavelengths": 0.041, "birefringence_at_589_nm": 0.043, "abbe_number": 34, "onset_of_direct_absorption_at_1_per_μm_eV": 3.32, "onset_above_band_gap_eV": 0.05, "onset_of_direct_absorption_at_10_per_μm_eV": 4.53, "direct_absorption_at_589_nm_per_μm": 0, "efficiency_of_an_ideal_solar_cell_0.5_μm_thick_by_direct_absorption_percent": 1.4}, "structure": {"cell": {"a": 5.151, "c": 10.153}, "sites": [["Cr", "2c", "1/3", "2/3", 0.25], ["Am", "2b", 0, 0, 0], ["Te", "2d", "2/3", "1/3", 0.25], ["O", "12i", 0.0082, 0.3711, 0.644]], "relaxed_in": "r²SCAN+U (U = 1 eV on Cr)", "starting_structure": "a guess, made by putting other elements into another crystal's structure, with its cell estimated from like compounds, by learned potentials and a fit to DFT's volumes"}, "ground_state": {"method": "r²SCAN+U", "program": "dft", "energy_above_hull_meV_per_atom": 0, "magnetic_order": "antiferromagnetic"}, "notes_on_the_results": {"notes": ["Every transition is moved up by 2.63 eV, which makes the least direct gap 3.28 eV, as in HSE06. That is also its band gap, to within 0.02 eV.", "The transition across r²SCAN+U's least direct gap is forbidden or nearly so: its Kane energy 2|p|²/m is under 0.01 eV. No transition at that point up to 3.0 eV higher has a mean Kane energy of 1 eV.", "Some polarisation reaches 1 per μm at 3.31 eV, but from 3.93 to 4.10 eV none does, and only at 4.51 eV do they all. By axis, it is first reached at 3.33 eV across c and 3.32 eV along c. In between, the strongest absorption falls back to 0.00 per μm, at 3.70 eV.", "Up to 10 eV, the mean ε₂, smoothed by 0.1 eV, has 6 peaks, of which the lowest in energy and the most prominent are 0.36 at 3.4 eV, 0.97 at 4.6 eV, 1.7 at 6.5 eV and 4.5 at 9.7 eV.", "The shift exceeds the gap that it corrects, so the strength of the absorption near the edge is uncertain. Where that absorption is strong, the index is uncertain too, even at long wavelengths. In a magnet one shift for all transitions is crude, and those within an ion's own shell, which colour many such crystals, are missing. Its magnetic order, with its orbitals, has less symmetry than the given structure, and so adds to any difference between polarisations. Domains, or warmth, would average that part out. With Am, spin–orbit coupling could lower the edge by anything from almost nothing to about 1.2 eV, and no value from this spectrum is corrected for that. If p, d or f levels of Am and Te form a band edge, spin–orbit coupling mixes them, which can brighten a weak or forbidden transition, though not one that parity forbids, and can shrink the spread between polarisations. r²SCAN+U misplaces the f levels of Am, so the transitions from or to them are unreliable.", "The order of its spins splits polarisations that the given structure makes alike, so the spread of the onsets is unsure, and the birefringence may owe something to that order.", "A weaker band lies below the main absorption, and the onset at 1 per μm may be either's.", "The remaining notes are on the crystal's structure and ground state.", "In its magnetic order, a distortion strains the crystal by up to 0.7% and shifts atoms by up to 0.02 Å, which is averaged out in the structure that is given.", "The ground state's band edges weren't searched for again with spin–orbit coupling, so its gap with that may be too wide."]}, "run_times": {"this_property": ["HSE06 single point with band energies, 2 runs (36 atoms, 16 k-points, bands at 4 k-points, spin-polarised): 22 to 29 min each on 16 vCPUs (Intel Xeon).", "PBEsol+U single point, 2 runs (36 atoms, 6 k-points, spin-polarised): 28 s to 3.6 min each on 4 vCPUs (Intel Xeon).", "PBEsol+U search for the lowest filling of the orbitals (36 atoms, 6 k-points, spin-polarised, light settings): 5.5 min on 4 vCPUs (Intel Xeon).", "r²SCAN+U single point with independent-particle optics, 2 runs (36 atoms, 90 k-points, spin-polarised): 2.2 min (1 k-point for the optics, 114 empty bands) and 71 min (171 empty bands, k·p interpolation between the k-points) on 16 vCPUs (Intel Xeon).", "Together these used 34 vCPU-hours."]}}